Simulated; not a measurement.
{"formula": "ScZrRuRh", "space_group": "F-43m", "property": "orbital make-up of the electronic states", "method": {"name": "r²SCAN, with Löwdin's projections of the states", "program": "our DFT code", "known_error": "In our tests on 61 crystals, our DFT code and VASP agreed within 0.05 eV on a centre and 1 point on a share nine times in ten, but another choice of orbitals often changes a share by 10 to 60% of itself, and typically moves a centre by 0.1 eV, or by 0.3 for an early metal's d and 0.7 for a metal's p."}, "notes": ["Our DFT code projects the states on free atoms' orbitals, made orthogonal by Löwdin's method, and our own script averages over energy, so counts and shares are approximate.", "A shell's centre is the mean energy of the middle 80% of its filled states, over all its element's atoms, and its marks are the means around their 10% and 90% points. Its count includes its share of the bonds, so a formally empty shell has one too.", "Energies are from the Fermi level, and states are counted down to −12 eV, or −17 for Sc 3d and Zr 4d. A shell may have gaps between its marks, so its centre is a mean and needn't be a level. Weight in a distant band can pull a mark far out, and the centre too.", "Densities of states are of both spins, and are converged to about 5%, except beside narrow peaks and in dips. Those at the Fermi level are averaged over about 0.1 eV, so beside a steep edge they take in its tail.", "The rest of the states lies in shells that aren't named, such as most elements' outer s, or in no orbital, as between the atoms. Most metals' empty p shells aren't projected on, so their neighbours' counts and shares take in part of that weight.", "The d shell of Sc is wide enough to take in part of the neighbours' states, so its weight in the filled states and at the Fermi level can be too high."], "structure": {"cell": {"a": 6.472}, "sites": [["Sc", "4a", 0, 0, 0], ["Zr", "4b", 0.5, 0.5, 0.5], ["Ru", "4c", 0.25, 0.25, 0.25], ["Rh", "4d", 0.75, 0.75, 0.75]], "relaxed_in": "r²SCAN", "starting_structure": "a calculated one from the Alexandria database"}, "values": {"filled_shells": {"Sc 3d": {"electrons_per_atom": 1.8, "centre_eV": -2.68, "lower_mark_eV": -4.3, "upper_mark_eV": -1.0}, "Zr 4d": {"electrons_per_atom": 2.9, "centre_eV": -2.97, "lower_mark_eV": -4.4, "upper_mark_eV": -1.0}, "Ru 4d": {"electrons_per_atom": 7.5, "centre_eV": -2.51, "lower_mark_eV": -4.1, "upper_mark_eV": -1.5}, "Rh 4d": {"electrons_per_atom": 8.3, "centre_eV": -3.25, "lower_mark_eV": -4.3, "upper_mark_eV": -1.8}}, "states_at_the_fermi_level_per_eV_per_atom": 0.33, "mean_states_per_eV_per_atom_in_ranges_from_the_fermi_level": {"−1.5 to 0 eV": 0.42, "−0.3 to 0 eV": 0.26, "0 to 0.3 eV": 0.41, "0 to 1.5 eV": 0.85}, "shares_at_the_fermi_level_percent": {"Zr 4d": 27, "Rh 4d": 23, "Ru 4d": 20, "Sc 3d": 15, "the rest": 15}, "states_at_the_fermi_level_per_eV_per_atom_of_its_element": {"Sc 3d": 0.2, "Zr 4d": 0.35, "Ru 4d": 0.27, "Rh 4d": 0.3}}, "ground_state": {"method": "r²SCAN", "program": "our DFT code", "energy_above_hull_meV_per_atom": 36, "magnetic_order": "none"}, "notes_on_the_results": {"notes": ["Within 1.5 eV of the Fermi level the density of states, per eV and atom and averaged over about 0.1 eV, is highest (1.25) at the upper end of that range. Within 1.5 eV of the Fermi level it is lowest (0.19) at −0.30 eV."]}, "run_times": {"this_property": ["Our DFT code, r²SCAN single point with density of states (4 atoms, 10×10×10 k-mesh, 18×18×18 k-mesh for the density of states): 16 s on 4 vCPUs (AMD EPYC)."]}}